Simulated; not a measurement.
{"title": "Ligand's removal by a hydrogen atom, on α-cristobalite SiO₂(101) with 4.9 single silanols per nm²: first GaCl₃ monomer binds at O–H and loses Cl as HCl; and in this step an H atom takes the grafted group's Cl, as HCl", "sort": "ligand's removal by a hydrogen atom", "process": "Steps of this sort occur in a plasma's half-cycle of atomic layer deposition. These molecules and this surface are one of many combinations that were calculated for comparison, and need not be a working process.", "equation": "O–GaCl₂* + H → O–GaCl* + HCl", "notation": "A star marks what is bound to the surface. The atoms before a grafted atom count the surface's hydrogens that its ligands have taken, and it may be bonded to more.", "surface": "α-cristobalite SiO₂(101) with 4.9 single silanols per nm², carrying the product of O–H* + GaCl₃ → O–GaCl₂* + HCl. Its Ga atom is bonded to one O and one OH of the face's own", "molecules": ["GaCl₃, gallium trichloride", "H, hydrogen atom", "HCl, hydrogen chloride"], "series": [{"series": "on α-cristobalite SiO₂(101) with 4.9 single silanols per nm²: first MCl₃ binds at O–H and loses Cl as HCl; and in this step an H atom takes the grafted group's Cl, as HCl", "what_changes": "the central atom M", "here": "Ga"}, {"series": "on α-cristobalite SiO₂(101) with 4.9 single silanols per nm²: first GaL₃ binds at O–H and loses L as HL; and in this step an H atom takes the grafted group's L, as HL", "what_changes": "the ligand L", "here": "Cl"}], "method": {"slab": "The slab was cut from the bulk crystal, with two sheets of tetrahedra. Its lowest layers are held at the bulk's places, and their cut bonds are capped with H. Its top was annealed with the learned potential PET-MAD-S 1.6, and r²SCAN+rVV10 then chose among several forms. The cell has r²SCAN+rVV10's own lattice constants. For this record DFT relaxed all but the 40 held atoms of the slab's 114 (GaSi₃₂H₁₅O₆₄Cl₂), in a periodic cell of 12.86 by 12.86 Å at 99° (1.63 nm²) that is 25 Å high.", "dft": "Plane-wave PAW DFT in our DFT code, with a cutoff of 540 eV (around which the plane waves fade out), the Γ point alone, Gaussian smearing of 0.01 eV and a dipole correction. Each gas is one molecule in a box, at the same cutoff. Structures were converged on r²SCAN+rVV10's own forces, to 0.03 eV/Å unless a doubt says otherwise, by our optimiser, in which a learned potential only chooses the next point. Each energy is then a single point with a search for lower electronic states, magnetic ones included. The values in HSE06-D3(BJ), rev-vdW-DF2, RPBE and ωB97M-V are such single points on r²SCAN+rVV10's structures, and not those methods' own minima or saddles. RPBE has no dispersion term, so can put a state that dispersion binds, as it does a large adsorbed molecule, far too high.", "search": "The radical was set down by rule at the 2 most open sites, and the path was sought in DFT from there, with no wider search. Each saddle has a negative curvature in DFT, and was followed down on both sides. Another path, or another reaction altogether, may exist.", "zero_point_terms": "They are harmonic, from the vibrations of 7 atoms at and around the reacting bonds, with all the others held. Each is for r²SCAN+rVV10's own states, and needn't suit a method whose value is between others.", "warnings": "The optimiser's points go through the program's interface for dynamics, which can warn of a trajectory's energy whenever the search jumps to an unrelated structure. A real change of electronic state at a given structure shows against its single point, and is then listed as a doubt."}, "known_errors": ["This sort of step hasn't been checked against measurements. Where 17 of our saddles' energies from the gas were set against experiments, mostly for small molecules on silicon and metals, r²SCAN+rVV10 was off by 0.38 eV on average (70% of their mean size), and too low in 16. On the same structures the error was 0.30 eV (55%) in rev-vdW-DF2, 0.28 eV (51%) in RPBE.", "On our structures, mostly of non-metals, VASP's single points repeated 133 of r²SCAN+rVV10's barriers to 0.008 eV on average (1% of their mean size), and 159 reaction energies to 0.012 eV (1%). A finer k-mesh moved such values by under 0.01 eV on average (under 1%), and by 0.17 eV at most.", "Energies are electronic ones, extrapolated to no smearing, with no zero-point, thermal or entropy terms and no spin–orbit coupling. They hold for this slab and coverage, and the slab's size wasn't varied for this case."], "reacting_bonds": {"site_and_mechanism": "at the ligand's Cl", "bonds_to_form": ["H115–Cl113"], "bonds_free_to_break_or_stay": ["Ga112–Cl113"]}, "outcome": "One saddle was found on the path.", "values": [{"quantity": "barrier", "definition": "The energy of the saddle less that of the path's start.", "eV": {"r²SCAN+rVV10": 0.4, "HSE06-D3(BJ)": 0.48, "rev-vdW-DF2": 0.16, "RPBE": 0.16, "ωB97M-V": 0.62}, "agreement": "The slab's 4 methods with dispersion span 0.46 eV, or 115% of r²SCAN+rVV10's value.", "zero_point_term_to_add_eV": {"r²SCAN+rVV10": 0.01}}, {"quantity": "saddle's energy from the gas", "definition": "The energy of the saddle less that of the reactants apart. It's negative where the saddle lies below the gas's level.", "eV": {"r²SCAN+rVV10": 0.3, "HSE06-D3(BJ)": 0.43, "rev-vdW-DF2": 0.07, "RPBE": 0.22, "ωB97M-V": 0.64}, "agreement": "The slab's 4 methods with dispersion agree on the sign, and span 0.57 eV, or 190% of r²SCAN+rVV10's value. RPBE, without dispersion, has the same sign as r²SCAN+rVV10.", "zero_point_term_to_add_eV": {"r²SCAN+rVV10": 0.04}}, {"quantity": "reverse barrier", "definition": "The energy of the saddle less that of the path's end.", "eV": {"r²SCAN+rVV10": 0.71, "HSE06-D3(BJ)": 0.8, "rev-vdW-DF2": 0.76, "RPBE": 0.74, "ωB97M-V": 1.01}, "agreement": "The slab's 4 methods with dispersion span 0.30 eV, or 42% of r²SCAN+rVV10's value.", "zero_point_term_to_add_eV": {"r²SCAN+rVV10": -0.14}}, {"quantity": "largest rise", "definition": "Each method's own largest rise from one state to a later one, between the reactants and the products, among the states that it calculated. In r²SCAN+rVV10 it's from the path's end to the products apart.", "eV": {"r²SCAN+rVV10": 0.4, "HSE06-D3(BJ)": 0.48, "rev-vdW-DF2": 0.37, "RPBE": 0.22, "ωB97M-V": 0.64}, "agreement": "The slab's 4 methods with dispersion span 0.27 eV, or 68% of r²SCAN+rVV10's value.", "zero_point_term_to_add_eV": {"r²SCAN+rVV10": -0.05}}, {"quantity": "adsorption energy", "definition": "The energy of the path's start less that of the reactants apart. It's negative where the gas binds, before it reacts. That state is only where the aimed path led, and no other place was searched.", "eV": {"r²SCAN+rVV10": -0.1, "HSE06-D3(BJ)": -0.05, "rev-vdW-DF2": -0.09, "RPBE": 0.06, "ωB97M-V": 0.02}, "agreement": "The slab's 4 methods with dispersion lie on both sides of zero, and span 0.12 eV. RPBE, without dispersion, has the opposite sign to r²SCAN+rVV10.", "zero_point_term_to_add_eV": {"r²SCAN+rVV10": 0.03}}, {"quantity": "reaction energy", "definition": "The energy of the products apart less that of the reactants apart. It's negative where the step releases energy. The surface after was relaxed from this path's end, and may not be in its lowest form.", "eV": {"r²SCAN+rVV10": -0.01, "HSE06-D3(BJ)": 0.04, "rev-vdW-DF2": -0.33, "RPBE": -0.48, "ωB97M-V": -0.01}, "agreement": "The slab's 4 methods with dispersion disagree on the sign, and span 0.37 eV.", "zero_point_term_to_add_eV": {"r²SCAN+rVV10": 0.13}}, {"quantity": "reaction energy before anything leaves", "definition": "The energy of the path's end less that of the reactants apart.", "eV": {"r²SCAN+rVV10": -0.41, "HSE06-D3(BJ)": -0.37, "rev-vdW-DF2": -0.69, "RPBE": -0.52, "ωB97M-V": -0.37}, "agreement": "The slab's 4 methods with dispersion agree on the sign, and span 0.32 eV, or 78% of r²SCAN+rVV10's value. RPBE, without dispersion, has the same sign as r²SCAN+rVV10.", "zero_point_term_to_add_eV": {"r²SCAN+rVV10": 0.18}}, {"quantity": "desorption energy of what leaves", "definition": "The energy of the products apart less that of the path's end. It includes the surface's relaxation afterwards, and no barrier to it was searched for.", "eV": {"r²SCAN+rVV10": 0.4, "HSE06-D3(BJ)": 0.41, "rev-vdW-DF2": 0.37, "RPBE": 0.04, "ωB97M-V": 0.37}, "agreement": "The slab's 4 methods with dispersion agree on the sign, and span 0.04 eV, or 10% of r²SCAN+rVV10's value. RPBE, without dispersion, has the same sign as r²SCAN+rVV10.", "zero_point_term_to_add_eV": {"r²SCAN+rVV10": -0.05}}], "rate_constants": {"about": "log₁₀ of rates in s⁻¹ over one saddle at one site, by harmonic transition-state theory. Each takes its method's energies, and r²SCAN+rVV10's quantum vibrations of the atoms that the zero-point terms cover, with those under 50 cm⁻¹ raised to that. The spread is that of the methods with dispersion. It isn't the whole error, since tunnelling, other paths, anharmonic motion and the other atoms' entropy are left out. None is given where a barrier is too low for the theory, or from a molecule that the method binds by under 3kT. They haven't been checked against measurements, and aren't rates of growth or etching.", "tables": [{"of": "From the gas over the saddle. It's for a free site and an ideal gas at 1 Torr, and holds while adsorbed molecules mostly desorb again. None is given where they would mostly fill the site.", "rates": [{"celsius": 100, "log10_per_second": {"r²SCAN+rVV10": 1.3, "HSE06-D3(BJ)": -0.5, "rev-vdW-DF2": 4.4, "RPBE": 2.3, "ωB97M-V": -3.3}, "spread_in_decades": 7.7}, {"celsius": 200, "log10_per_second": {"r²SCAN+rVV10": 2.2, "HSE06-D3(BJ)": 0.8, "rev-vdW-DF2": 4.6, "RPBE": 3.0, "ωB97M-V": -1.4}, "spread_in_decades": 6.0}, {"celsius": 300, "log10_per_second": {"r²SCAN+rVV10": 2.8, "HSE06-D3(BJ)": 1.6, "rev-vdW-DF2": 4.8, "RPBE": 3.5, "ωB97M-V": -0.2}, "spread_in_decades": 5.0}, {"celsius": 400, "log10_per_second": {"r²SCAN+rVV10": 3.2, "HSE06-D3(BJ)": 2.3, "rev-vdW-DF2": 4.9, "RPBE": 3.8, "ωB97M-V": 0.7}, "spread_in_decades": 4.2}]}, {"of": "Backwards from the path's end over the saddle. The molecule can desorb instead, so this doesn't rank gases by how readily they react.", "rates": [{"celsius": 100, "log10_per_second": {"r²SCAN+rVV10": 4.8, "HSE06-D3(BJ)": 3.6, "rev-vdW-DF2": 4.1, "RPBE": null, "ωB97M-V": 0.7}, "spread_in_decades": 4.1}, {"celsius": 200, "log10_per_second": {"r²SCAN+rVV10": 6.4, "HSE06-D3(BJ)": 5.5, "rev-vdW-DF2": 5.9, "RPBE": null, "ωB97M-V": 3.2}, "spread_in_decades": 3.2}, {"celsius": 300, "log10_per_second": {"r²SCAN+rVV10": 7.5, "HSE06-D3(BJ)": 6.7, "rev-vdW-DF2": 7.1, "RPBE": null, "ωB97M-V": 4.9}, "spread_in_decades": 2.6}, {"celsius": 400, "log10_per_second": {"r²SCAN+rVV10": 8.3, "HSE06-D3(BJ)": 7.6, "rev-vdW-DF2": 7.9, "RPBE": null, "ωB97M-V": 6.0}, "spread_in_decades": 2.3}]}]}, "notes": ["A separate search over sites and conformers found no product of this equation alone that lies more than 0.05 eV below this path's."], "states": {"about": "All of these are r²SCAN+rVV10's, unless a key names another method. An atom's number is its place in the cell, and a bonded neighbour is any atom within about 1.3 times the sum of the covalent radii, which at a saddle can be a mere contact. Energies count from the surface before the step, with any arriving gas far away. An imaginary wavenumber is from DFT's curvature along a direction that the optimiser's model gave, so its size is a lower limit. Stiff vibrations are the harmonic ones above 1300 cm⁻¹, of the atoms around the reacting bonds alone. Atoms' moments are Hirshfeld's. A slab's gap and edges are those of the whole thin slab at its k-points, surface states and underside included, so they aren't the material's own. Where a molecule has no bound empty level, its LUMO is a state of its box. The dipole is the whole cell's, and is positive where its positive end is on top.", "in_order": [{"state": "the surface before the step", "is": "a minimum", "lengths_Å": {"Ga112–Cl113": 2.15}, "stiff_vibrations_per_cm": [3523], "bonded_neighbours_Å": {"Ga112": "O98 1.79, O105 2.03, Cl114 2.14, Cl113 2.15", "Cl113": "Ga112 2.15"}, "bader_charges_e": {"Ga112": 1.83, "Cl113": -0.6}, "gap_eV": {"r²SCAN+rVV10": 6.23, "HSE06-D3(BJ)": 7.24}, "band_edges_from_the_vacuum_eV": {"r²SCAN+rVV10": {"highest_filled": -8.42, "lowest_empty": -2.18}, "HSE06-D3(BJ)": {"highest_filled": -9.17, "lowest_empty": -1.93}}, "dipole_e_Å": -0.34}, {"state": "the arriving gas", "is": "an atom of H", "bonded_neighbours_Å": {"H115": "none"}, "bader_charges_e": {"H115": 0.0}, "moments_muB": {"molecule": 1.0, "H115": 1.0}}, {"state": "the path's start", "is": "a minimum", "energy_eV": -0.1, "lengths_Å": {"H115–Cl113": 3.35, "Ga112–Cl113": 2.15}, "stiff_vibrations_per_cm": [3509], "bonded_neighbours_Å": {"Ga112": "O98 1.79, O105 2.03, Cl114 2.15, Cl113 2.15", "Cl113": "Ga112 2.15", "H115": "none"}, "bader_charges_e": {"Ga112": 1.83, "Cl113": -0.6, "H115": 0.01}, "moments_muB": {"cell": 1.0, "H115": 0.87}, "gap_eV": {"r²SCAN+rVV10": 4.77, "HSE06-D3(BJ)": 6.61}, "dipole_e_Å": -0.35}, {"state": "the saddle", "is": "a saddle", "energy_eV": 0.3, "lengths_Å": {"H115–Cl113": 1.57, "Ga112–Cl113": 2.36}, "angles_deg": {"Ga112–Cl113–H115": 178}, "imaginary_wavenumber_per_cm": 463, "stiff_vibrations_per_cm": [3530], "bonded_neighbours_Å": {"Ga112": "O98 1.80, O105 2.07, Cl114 2.17, Cl113 2.36", "Cl113": "H115 1.57, Ga112 2.36", "H115": "Cl113 1.57"}, "bader_charges_e": {"Ga112": 1.64, "Cl113": -0.48, "H115": 0.09}, "moments_muB": {"cell": 1.0, "H115": 0.43, "Ga112": 0.24, "Cl113": 0.17}, "gap_eV": {"r²SCAN+rVV10": 1.94, "HSE06-D3(BJ)": 2.37}, "dipole_e_Å": -0.26}, {"state": "the path's end", "is": "a minimum", "energy_eV": -0.41, "lengths_Å": {"H115–Cl113": 1.3, "Ga112–Cl113": 5.12}, "stiff_vibrations_per_cm": [2710, 3632], "bonded_neighbours_Å": {"Ga112": "O98 1.82, O105 2.15, Cl114 2.20", "Cl113": "H115 1.30", "H115": "Cl113 1.30"}, "bader_charges_e": {"Ga112": 1.28, "Cl113": -0.36, "H115": 0.36}, "moments_muB": {"cell": -1.0, "Ga112": -0.68, "Cl114": -0.13}, "gap_eV": {"r²SCAN+rVV10": 1.9, "HSE06-D3(BJ)": 2.43}, "dipole_e_Å": -0.28}, {"state": "the surface after the step", "is": "a minimum", "stiff_vibrations_per_cm": [3651], "bonded_neighbours_Å": {"Ga112": "O98 1.82, O105 2.16, Cl114 2.20"}, "bader_charges_e": {"Ga112": 1.27}, "moments_muB": {"cell": -1.0, "Ga112": -0.68, "Cl114": -0.13}, "gap_eV": {"r²SCAN+rVV10": 1.89, "HSE06-D3(BJ)": 2.43}, "band_edges_from_the_vacuum_eV": {"r²SCAN+rVV10": {"highest_filled": -5.96, "lowest_empty": -4.07}, "HSE06-D3(BJ)": {"highest_filled": -6.28, "lowest_empty": -3.85}}, "dipole_e_Å": -0.12}, {"state": "the leaving gas", "is": "a molecule of HCl", "lengths_Å": {"H115–Cl113": 1.28}, "stiff_vibrations_per_cm": [2970], "bonded_neighbours_Å": {"Cl113": "H115 1.28", "H115": "Cl113 1.28"}, "bader_charges_e": {"Cl113": -0.29, "H115": 0.29}, "homo_lumo_gap_eV": {"r²SCAN+rVV10": 7.77, "HSE06-D3(BJ)": 8.29}}]}, "structures": {"about": "Positions in Å of the reacting groups and the atoms that hold them, with the vacuum along +z. The slab is periodic in its plane, so two bonded atoms may be printed a cell apart. The minima and saddles are r²SCAN+rVV10's.", "the path's start": "O98 1.55 11.27 13.82; O105 4.68 11.34 14.06; Ga112 2.89 11.30 15.01; Cl113 3.16 9.50 16.13; Cl114 2.95 13.18 16.05; H115 3.02 6.41 14.82", "the saddle": "O98 1.53 11.28 13.82; O105 4.70 11.35 14.07; Ga112 2.86 11.31 15.03; Cl113 3.13 9.28 16.20; Cl114 2.95 13.22 16.05; H115 3.26 7.91 16.97", "the path's end": "O98 1.55 11.27 13.83; O105 4.73 11.39 14.10; Ga112 2.83 11.26 15.11; Cl113 2.93 6.14 15.31; Cl114 2.91 13.26 16.02; H115 2.05 6.38 14.39"}, "run_times": ["search for the lowest product with the learned potential PET-MAD and D3(BJ), 2 runs (115 to 116 atoms): 344 to 356 s each on 16 vCPUs (AMD EPYC, Intel Xeon).", "first guesses at the step's saddles with the learned potential PET-MAD and D3(BJ) (116 atoms): 373 s on 16 vCPUs (AMD EPYC).", "relaxations with a learned potential, and not DFT (114 atoms): 28 s on one shared H100.", "checks of the proposed structures with the learned potential PET-MAD and D3(BJ) (116 atoms): 46 s on 8 vCPUs (AMD EPYC).", "r²SCAN+rVV10 relaxation in our DFT code, with the learned potential PET-MAD choosing the steps, 10 runs (112 to 114 atoms): 25 to 416 s each on 16 vCPUs (AMD EPYC, Intel Xeon).", "r²SCAN+rVV10 single point in our DFT code, with a search for lower electronic states, 13 runs (112 to 115 atoms): 40 to 362 s each on 16 vCPUs (AMD EPYC, Intel Xeon, Intel Xeon 6975P-C, Intel Xeon Platinum 8488C).", "r²SCAN+rVV10 relaxation of a molecule in our DFT code, with the learned potential PET-MAD choosing the steps, 3 runs (1 to 4 atoms): 20 to 27 s each on 8 vCPUs (AMD EPYC, Intel Xeon).", "r²SCAN+rVV10 single point of a molecule in our DFT code, with a search for lower electronic states, 3 runs (1 to 4 atoms): 27 to 29 s each on 8 vCPUs (AMD EPYC, Intel Xeon).", "r²SCAN+rVV10 search for saddles and their ends in our DFT code, with the learned potential PET-MAD choosing the steps (115 atoms): 1,843 s on 16 vCPUs (Intel Xeon).", "rev-vdW-DF2 single point of a molecule in our DFT code, with a search for lower electronic states, 2 runs (1 to 2 atoms): 14 to 17 s each on 8 vCPUs (AMD EPYC, AMD EPYC 9755).", "RPBE single point of a molecule in our DFT code, with a search for lower electronic states, 2 runs (1 to 2 atoms): 7 to 10 s each on 8 vCPUs (AMD EPYC, AMD EPYC 9755).", "HSE06-D3(BJ) single point of a molecule in our DFT code, with a search for lower electronic states, 2 runs (1 to 2 atoms): 9 to 19 s each on 8 vCPUs (AMD EPYC, Intel Xeon).", "ωB97M-V single point of a molecule in our DFT code, with a search for lower electronic states, 2 runs (1 to 2 atoms): 31 to 45 s each on 8 vCPUs (AMD EPYC, Intel Xeon).", "rev-vdW-DF2 single point in our DFT code, with a search for lower electronic states (114 atoms): 40 s on 16 vCPUs (AMD EPYC).", "RPBE single point in our DFT code, with a search for lower electronic states (114 atoms): 34 s on 16 vCPUs (Intel Xeon).", "HSE06-D3(BJ) single point in our DFT code, with a search for lower electronic states (114 atoms): 14 s on one H100.", "ωB97M-V single point in our DFT code, with a search for lower electronic states (114 atoms): 37 s on one H100.", "rev-vdW-DF2 single points on 4 structures in our DFT code, with a search for lower electronic states (115 atoms): 259 s on 16 vCPUs (AMD EPYC).", "RPBE single points on 4 structures in our DFT code, with a search for lower electronic states (115 atoms): 353 s on 16 vCPUs (Intel Xeon).", "HSE06-D3(BJ) single points on 4 structures in our DFT code, with a search for lower electronic states (115 atoms): 52 s on one H100.", "ωB97M-V single points on 4 structures in our DFT code, with a search for lower electronic states (115 atoms): 137 s on one H100.", "r²SCAN+rVV10 force constants by finite differences in our DFT code, 5 runs (113 to 115 atoms): 611 to 859 s each on 16 vCPUs (AMD EPYC, Intel Xeon).", "r²SCAN+rVV10 force constants by finite differences in our DFT code, 2 runs (1 to 2 atoms): 34 to 38 s each on 8 vCPUs (AMD EPYC, AMD EPYC 9755)."]}